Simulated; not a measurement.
{"property": "how strain changes a point defect's energies", "host": "zinc-blende CdTe", "formula": "CdTe", "defect": "Ag on a site of Cd paired with As on a site of Te", "symbol": "Ag_Cd–As_Te", "method": "Plane-wave PAW DFT, in a supercell of 256 sites with one k-point away from Γ, Gaussian smearing of 0.01 eV and no symmetry, at 0 K and without vibrations, dispersion or spin–orbit coupling. Each charge starts from its own lowest site, structure and spin, which a search of many sites, rebonded shapes and random moves had found in r²SCAN and HSE06, without strain and with an older build. HSE06 relaxed the atoms to 0.005 eV/Å without strain, and to 0.01 at each strain of the series. DD-r²SCAN and r²SCAN each moved the atoms again, without strain. Each method has its own lattice and elastic constants, and its cutoff's middle is 390 eV in HSE06, 450 eV in DD-r²SCAN and 450 eV in r²SCAN. DD-r²SCAN is a dielectric-dependent global hybrid on r²SCAN, whose 13.3% of exact exchange is the inverse of r²SCAN's optical permittivity. Each relaxed cell was searched for lower electronic states, with an open shell's net spin held. A strained one starts from the unstrained structure and magnetic order, so another form may come lower under strain. Dipoles come from the stress less the perfect supercell's, averaged over the defect's own symmetry. Charged formation energies have Kumagai and Oba's correction, with r²SCAN's static permittivity and its slope in the strain. Their dipoles take the band edge's own slope, in place of the program's estimated offset.", "known_error": "Against measurements, and as a share of their mean size, HSE06 missed the volumes of 12 dopants in Si, Ge, GaAs and diamond by 20% on average, the pressure shifts of 16 levels in Si, Ge, GaAs and InP by 19%, and the traceless dipoles of 6 defects in Si and diamond by 26%, with every clear sign right. Most of those levels' shifts are largely the band's own. No other host was checked, and so no oxide or nitride.", "definitions": "Strain and stress are positive in tension. The conventional cell's a lies along x and its b in the plane of x and y, and tensors are listed as xx, yy, zz, yz, xz and xy. The elastic dipole is minus the formation energy's slope in the strain, with the atoms' chemical potentials fixed. The relaxation volume is that energy's slope in the pressure, where 1 Å³ is 6.24 meV/GPa. It's the crystal's change of volume at a fixed number of sites. An atom's listed neighbours are only its nearest, and may leave out bonds that are over about a tenth longer. A charged defect's values depend on where its electrons go, and have the Fermi level tied to the valence band's top unless they name the conduction band. Where a strain splits either edge, dipoles and slopes take its mean, while the series takes the highest valence state and the lowest conduction one. Under biaxial strain the crystal is a film on the named plane with a free face, and under uniaxial stress a bar along the named direction with free sides, both by linear elasticity. Slopes are for the printed orientation under each equivalent plane or direction. The series takes at each sign the one that lowers the energy most, as if the defect could turn. Each charge is oriented and turned by itself, so the difference of two charges' printed slopes needn't be a level's.", "notes": ["At the charge -2: In the search this pair lay above its separated parts at every Fermi level, so it isn't bound, and would last only while they can't move.", "By the search it can also take the charge 0 and +2, at which it wasn't strained."], "host_crystal": {"space_group": "F-43m", "a_b_c_Å": {"HSE06": [6.564, 6.564, 6.564], "DD-r²SCAN": [6.542, 6.542, 6.542], "r²SCAN": [6.557, 6.557, 6.557]}, "volume_per_atom_Å3": {"HSE06": 35.35, "DD-r²SCAN": 34.99, "r²SCAN": 35.25}, "bulk_modulus_GPa": {"HSE06": 40, "DD-r²SCAN": 42, "r²SCAN": 40}, "elastic_constants_in_HSE06_GPa": {"C11": 52, "C12": 33, "C44": 20}, "band_gap_eV": {"HSE06": 1.5, "DD-r²SCAN": 1.83, "r²SCAN": 1.17}, "gap_under_pressure_meV_per_GPa": {"HSE06": 86.0, "DD-r²SCAN": 83.7, "r²SCAN": 79.7}, "dipole_to_add_per_unit_charge_for_the_conduction_band_in_HSE06_eV": [3.4, 3.4, 3.4, 0.0, 0.0, 0.0]}, "states": [{"charge": -1, "net_spin_μB": 1, "structure_in_HSE06": {"point_group_within_0.04_Å": "3m", "in_words": "One Ag has 1 As at 2.77 Å and 3 Te at 2.81 Å, and lies on a site of Cd, which in the perfect crystal has 4 neighbours at a mean 2.84 Å. One As has 3 Cd at 2.62 Å and 1 Ag at 2.77 Å, and lies on a site of Te, which in the perfect crystal has 4 neighbours at a mean 2.84 Å. The largest moments, in μB, are 0.52 on As and 0.14 on Ag.", "nearest_atoms_Å": ["Ag -0.80 0.80 -0.80", "As 0.80 -0.80 0.80", "Cd -0.82 -2.26 2.26", "Cd 2.26 0.82 2.26", "Cd 2.26 -2.26 -0.82", "Te -2.43 -0.79 -2.43", "Te 0.79 2.43 -2.43", "Te -2.43 2.43 0.80"]}, "Bader_charges_and_volumes_in_HSE06": "Ag +0.17 e and 26.5 Å³; As -0.53 e and 35.1 Å³; the perfect host's Cd +0.63 e and 24.9 Å³; the perfect host's Te -0.63 e and 45.7 Å³", "elastic_dipole_eV": {"HSE06": [-4.8, -4.8, -4.8, 1.3, -1.3, 1.3], "DD-r²SCAN": [-5.3, -5.3, -5.3, 1.4, -1.4, 1.4], "r²SCAN": [-5.6, -5.6, -5.6, 1.4, -1.4, 1.4]}, "relaxation_volume_Å3": {"HSE06": -19.5, "DD-r²SCAN": -20.5, "r²SCAN": -22.3}, "relaxation_volume_with_the_Fermi_level_at_the_conduction_band_Å3": {"HSE06": -33.3, "DD-r²SCAN": -33.9, "r²SCAN": -35.0}, "slopes_of_the_formation_energy": {"meV_per_%_of_biaxial_strain": {"(0 0 1), (0 1 0), (1 0 0)": {"HSE06": 34, "DD-r²SCAN": 35, "r²SCAN": 37}}, "meV_per_%_of_strain_under_uniaxial_stress": {"[1 1 0], [1 0 -1], [0 1 1]": {"HSE06": 4, "DD-r²SCAN": 4, "r²SCAN": 5}, "[1 -1 0], [0 1 -1], [1 0 1]": {"HSE06": 30, "DD-r²SCAN": 31, "r²SCAN": 32}}}}, {"charge": -2, "net_spin_μB": 0, "structure_in_HSE06": {"point_group_within_0.04_Å": "3m", "in_words": "One As has 3 Cd at 2.56 Å and 1 Ag at 2.56 Å, and lies on a site of Te, which in the perfect crystal has 4 neighbours at a mean 2.84 Å. One Ag has 1 As at 2.56 Å and 3 Te at 2.83 to 2.84 Å, and lies 0.16 Å from a site of Cd, which in the perfect crystal has 4 neighbours at a mean 2.84 Å. The host's other largest moves are Cd by 0.33 Å, Cd by 0.33 Å and Cd by 0.33 Å.", "nearest_atoms_Å": ["Ag 0.74 0.74 0.74", "As -0.74 -0.74 -0.74", "Cd 0.62 -2.27 -2.27", "Cd -2.27 0.62 -2.27", "Cd -2.27 -2.27 0.62", "Te 2.44 2.44 -0.77", "Te 2.44 -0.77 2.44", "Te -0.77 2.44 2.44"]}, "Bader_charges_and_volumes_in_HSE06": "As -0.65 e and 33.6 Å³; Ag +0.13 e and 26.2 Å³", "elastic_dipole_eV": {"HSE06": [-4.6, -4.6, -4.6, 0.1, 0.1, 0.1], "DD-r²SCAN": [-5.1, -5.1, -5.1, 0.1, 0.1, 0.1], "r²SCAN": [-5.2, -5.2, -5.2, 0.1, 0.1, 0.1]}, "relaxation_volume_Å3": {"HSE06": -18.8, "DD-r²SCAN": -19.6, "r²SCAN": -20.7}, "relaxation_volume_with_the_Fermi_level_at_the_conduction_band_Å3": {"HSE06": -46.4, "DD-r²SCAN": -46.4, "r²SCAN": -46.2}, "slopes_of_the_formation_energy": {"meV_per_%_of_biaxial_strain": {"(0 0 1), (0 1 0), (1 0 0)": {"HSE06": 33, "DD-r²SCAN": 34, "r²SCAN": 34}}, "meV_per_%_of_strain_under_uniaxial_stress": {"[1 1 0], [0 1 1], [1 0 1]": {"HSE06": 15, "DD-r²SCAN": 15, "r²SCAN": 16}, "[1 -1 0], [1 0 -1], [0 1 -1]": {"HSE06": 17, "DD-r²SCAN": 18, "r²SCAN": 18}}}}], "levels": [{"transition": "(-1/-2)", "above_the_valence_band_eV": {"HSE06": 0.99, "DD-r²SCAN": 1.11, "r²SCAN": 0.77}, "growth_of_its_distance_from_the_valence_band_meV_per_GPa": {"HSE06": 4, "DD-r²SCAN": 5, "r²SCAN": 10}, "growth_of_its_distance_from_the_conduction_band_meV_per_GPa": {"HSE06": 82, "DD-r²SCAN": 78, "r²SCAN": 70}}], "agreement_of_the_methods": "Each of the defect's volumes and slopes has 3 methods. Of the 11 that aren't close to zero, they agree on every sign, and their range is a median 8% of the largest size. They agree on the order of the charges' volumes.", "series_in_HSE06": {"hydrostatic_pressure": {"volume_change_%": [-1.5, 0.0, 1.5], "pressure_GPa": [0.61, 0.0, -0.57], "band_gap_eV": [1.552, 1.501, 1.45], "charge_-1": {"change_in_formation_energy_meV": [-76, 0, 69], "mean_distance_from_Ag_to_its_1_nearest_As_Å": [2.725, 2.766, 2.823], "mean_distance_from_As_to_its_3_nearest_Cd_Å": [2.609, 2.621, 2.633]}, "charge_-2": {"change_in_formation_energy_meV": [-74, 0, 67], "mean_distance_from_As_to_its_3_nearest_Cd_Å": [2.55, 2.56, 2.57], "mean_distance_from_Ag_to_its_1_nearest_As_Å": [2.551, 2.564, 2.576]}, "(-1/-2)_above_the_valence_band_eV": [0.989, 0.988, 0.985]}, "biaxial_strain_on_(0 0 1)_unless_another_is_named": {"strain_%": [-2.0, -1.0, 0.0, 1.0, 2.0], "stress_GPa": [-0.88, -0.43, 0.0, 0.41, 0.79], "volume_change_per_unit_strain": 0.7, "band_gap_eV": [1.487, 1.497, 1.501, 1.427, 1.356], "rise_of_the_valence_top_beyond_its_mean_slope_meV": [56, 27, 0, 48, 92], "what_spin–orbit_coupling_would_add_to_that_rise_meV": [2, 1, 0, -23, -43], "charge_-1": {"change_in_formation_energy_meV": [-144, -66, 0, -18, -40], "mean_distance_from_Ag_to_its_1_nearest_As_Å": [2.717, 2.74, 2.766, 2.782, 2.79], "mean_distance_from_As_to_its_3_nearest_Cd_Å": [2.611, 2.616, 2.621, 2.627, 2.634]}, "charge_-2": {"change_in_formation_energy_meV": [-183, -87, 0, -65, -124], "mean_distance_from_As_to_its_3_nearest_Cd_Å": [2.551, 2.556, 2.56, 2.565, 2.57], "mean_distance_from_Ag_to_its_1_nearest_As_Å": [2.553, 2.558, 2.564, 2.569, 2.576]}, "(-1/-2)_above_the_valence_band_eV": [0.949, 0.966, 0.988, 0.941, 0.904]}, "uniaxial_stress_along_[1 1 0]_unless_another_is_named": {"strain_%": [-1.0, 0.0, 1.0], "stress_GPa": [-0.42, 0.0, 0.41], "volume_change_per_unit_strain": 0.35, "band_gap_eV": [1.472, 1.501, 1.464], "rise_of_the_valence_top_beyond_its_mean_slope_meV": [40, 0, 24], "what_spin–orbit_coupling_would_add_to_that_rise_meV": [-18, 0, -5], "charge_-1": {"direction": ["[1 -1 0]", null, "[1 1 0]"], "change_in_formation_energy_meV": [-73, 0, -20], "mean_distance_from_Ag_to_its_1_nearest_As_Å": [2.748, 2.766, 2.769], "mean_distance_from_As_to_its_3_nearest_Cd_Å": [2.619, 2.621, 2.625]}, "charge_-2": {"direction": ["[1 -1 0]", null, "[1 1 0]"], "change_in_formation_energy_meV": [-98, 0, -33], "mean_distance_from_As_to_its_3_nearest_Cd_Å": [2.558, 2.56, 2.562], "mean_distance_from_Ag_to_its_1_nearest_As_Å": [2.56, 2.564, 2.568]}, "(-1/-2)_above_the_valence_band_eV": [0.963, 0.988, 0.974]}}, "run_times": ["HSE06 relaxation and search for lower states of the perfect supercell, in the DFT code (256 atoms): 171 s on one H100.", "HSE06 relaxation and search for lower states, in the DFT code, 2 runs (256 atoms): 198 to 207 s each on one H100.", "HSE06 relaxations and searches for lower states under strain of the perfect supercell, in the DFT code, 4 runs (256 atoms): 313 to 651 s each on one H100.", "HSE06 relaxations and searches for lower states under strain, in the DFT code, 2 runs (256 atoms): 1,510 to 1,583 s each on one H100.", "DD-r²SCAN relaxation and search for lower states of the perfect supercell, in the DFT code (256 atoms): 246 s on one H100.", "DD-r²SCAN relaxation and search for lower states, in the DFT code, 2 runs (256 atoms): 308 to 322 s each on one H100.", "r²SCAN relaxation and search for lower states of the perfect supercell, in the DFT code (256 atoms): 874 s on 32 vCPUs (Intel Xeon).", "r²SCAN relaxation and search for lower states, in the DFT code, 2 runs (256 atoms): 1,164 to 1,567 s each on 32 vCPUs (AMD EPYC 9755, Intel Xeon 6975P-C)."]}